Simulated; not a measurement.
{"formula": "Hf3GeN", "space_group": "Cmcm", "property": "optical response and colour of a metal", "method": {"name": "r²SCAN", "program": "dft", "known_error": "In our tests on 21 metals, its reflectance near 633 nm missed the measured one by 4 percentage points in the median, but by 19 to 28 in copper, TiN and AuAl₂, and in an earlier test by 38 in VN."}, "notes": ["The spectrum is that of independent particles, without local fields or spin–orbit coupling. The free electrons' damping isn't calculated, but taken as 0.1 eV. The transitions between bands are smeared by 0.1 eV, and their lifetimes, which would smooth peaks and dips, are left out.", "A reflectance is a flat surface's at normal incidence, and the colour is that of its mirror reflection in daylight. They and ε are means over polarisations. The film is free-standing and has that mean ε, and the sunlight is AM1.5G. The sphere is far smaller than the wavelength, and a value for a range is a mean over photon energy.", "The lowest plasmon is taken as the first energy at which ε₁ rises through zero with an ε₂ under 2, or under 5 if that zero is sharp. The strongest peak of energy loss can lie far higher. Over 8 eV ε₁ often grazes zero, so the plasmon can be many eV wide, and another zero could have counted. Its energy hasn't been tested against measurement."], "structure": {"cell": {"a": 3.436, "b": 11.029, "c": 8.508}, "sites": [["Hf", "4c", 0, 0.0565, 0.25], ["Hf", "8f", 0, 0.3691, 0.0532], ["Ge", "4c", 0, 0.7459, 0.25], ["N", "4a", 0, 0, 0]], "relaxed_in": "r²SCAN", "starting_structure": "a calculated one, made by putting other elements into a structure from the Materials Project or the Crystallography Open Database and relaxing it with the learned potential PET-OMat"}, "values": {"unscreened_plasma_energy_of_free_electrons_eV": 3.45, "least_unscreened_plasma_energy_over_polarisations_eV": 2.51, "polarisation_of_plasmon_and_onset": "along a", "lowest_plasmon_eV": 19.62, "interband_onset_eV": null, "reflectance_percent": {"450 nm": 43, "550 nm": 47, "633 nm": 49, "650 nm": 50}, "permittivity_at_633_nm": {"ε1": 2.0, "ε2": 17}, "interband_ε2": {"0.5 eV": 47, "0.75 eV": 32, "1 eV": 29, "1.25 eV": 26, "1.5 eV": 22, "2 eV": 17, "3 eV": 13, "5 eV": 9.4}, "colour_CIELAB": {"L*": 74, "a*": 0, "b*": 4, "C*": 4}, "sunlight_absorbed_by_an_opaque_piece_percent": 47, "daylight_through_a_10_nm_film_percent": 29, "width_of_hyperbolic_range_eV": 0.0, "absorption_of_a_small_sphere_in_water_um2_per_um3": {"400 to 700 nm": 16, "700 to 1350 nm": 5.9}, "mean_interband_ε2_from_800_to_2500_nm": 30}, "ground_state": {"method": "r²SCAN", "program": "dft", "energy_above_hull_meV_per_atom": 0, "magnetic_order": "none"}, "notes_on_the_results": {"notes": ["The free electrons' plasma energy is 3.45 eV (4.5 along a, 2.5 along b and 2.9 along c). The plasmon is given for light polarised along a, where the crystal conducts best. That polarisation's ε₁ first rises through zero at 1.27 eV, but with an ε₂ of 19 that is too damped to count as a plasmon. The lowest zero that is sharp, or has little loss, is the plasmon at 19.62 eV.", "For light polarised along a, the ε₂ of the transitions between bands is already over 1 at 0.3 eV, the lowest energy that is looked at, so no onset is given. A clear window, in which it stays under 1 just above the plasmon, is looked for only where the plasmon lies under 5 eV.", "The absorption of a small sphere of it in water has no strong, clear peak between 0.5 and 5 eV, but rises to 46 μm² per μm³ by 5 eV. The sphere's plasmon needs ε₁ near −3.5 and a small ε₂.", "From 0.44 eV to 1.27 eV, ε₁ is negative for one polarisation and positive for another, and that is the widest of several such stretches. But to count as hyperbolic it has to be larger in size than ε₂ in both, and no such range is 0.05 eV wide. Within that stretch it comes nearest at 1.00 eV, where ε is −8.4 + 21i along a, 5.1 + 38i along b and 9.3 + 31i along c."]}, "run_times": {"this_property": ["r²SCAN single point with independent-particle optics (10 atoms, 432 k-points, 79 empty bands): 75 min on 4 vCPUs (AMD EPYC)."]}}